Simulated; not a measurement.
{"formula": "Sr3Fe2IrO9", "space_group": "P-3m1", "property": "electric field gradients and quadrupole couplings", "method": {"name": "r²SCAN+U (U = 2.5 eV on Fe)", "program": "dft", "known_error": "These runs use the DFT code's usual PAW data, as the ground state did."}, "notes": ["The gradients are for atoms at rest. Vzz is the tensor's principal value of largest size. A coupling is the size of eQVzz/h, for the isotope's tabulated quadrupole moment Q (Stone, IAEA, INDC(NDS)-0833, 2021). A site's number counts its element's sites in the structure's order.", "Spin–orbit coupling is left out, which can move the gradients at and beside Ir. In our tests it moved some heavy elements' by next to nothing, and Bi's in Bi₂Se₃ by over half.", "The gradients are those of the magnetic state, whose order, uneven filling of the orbitals or slight distortion can give a site a gradient or an asymmetry that the structure's symmetry forbids. Where it makes a site's atoms differ, the largest is given. An NQR line leaves out the hyperfine field of that order, which would split it.", "The gradient at Ir depends on how its open d shell is filled, which spin–orbit coupling, left out here, can change. In our tests on four salts of Fe with nearly degenerate d orbitals, the splittings were mostly 1.6 to 3 times too large.", "The remaining notes are on the crystal's structure and ground state.", "The magnetic orders were compared without spin–orbit coupling, which is strong on Ir, and can change which is lowest.", "r²SCAN+U can choose the wrong magnetic order, or give one to a crystal that really has none."], "caution": "The crystal's structure or ground state is in some doubt; see the notes after the results.", "values": {"sites": {"Sr1": {"Vzz_1e21_V_per_m2": 2.48, "asymmetry": 0.0, "isotope": "87Sr", "quadrupole_coupling_size_MHz": 18.3, "highest_NQR_line_MHz": 3.05}, "Sr2": {"Vzz_1e21_V_per_m2": -0.98, "asymmetry": 0.0, "isotope": "87Sr", "quadrupole_coupling_size_MHz": 7.26, "highest_NQR_line_MHz": 1.21}, "Fe": {"Vzz_1e21_V_per_m2": 1.68, "asymmetry": 0.0}, "Ir": {"Vzz_1e21_V_per_m2": 0.84, "asymmetry": 0.0, "Vzz_axis": "along c", "isotope": "191Ir", "quadrupole_coupling_size_MHz": 16.5, "highest_NQR_line_MHz": 8.25}, "O1": {"Vzz_1e21_V_per_m2": 5.31, "asymmetry": 0.05, "isotope": "17O", "quadrupole_coupling_size_MHz": 3.29, "highest_NQR_line_MHz": 0.986}, "O2": {"Vzz_1e21_V_per_m2": 8.95, "asymmetry": 0.01, "isotope": "17O", "quadrupole_coupling_size_MHz": 5.54, "highest_NQR_line_MHz": 1.66}}}, "structure": {"cell": {"a": 5.574, "c": 6.841}, "sites": [["Sr", "1a", 0, 0, 0], ["Sr", "2d", "1/3", "2/3", 0.3279], ["Fe", "2d", "1/3", "2/3", 0.8506], ["Ir", "1b", 0, 0, 0.5], ["O", "3e", 0.5, 0, 0], ["O", "6i", 0.1634, 0.8366, 0.6612]], "relaxed_in": "r²SCAN+U (U = 2.5 eV on Fe)", "starting_structure": "a calculated one from the Alexandria database"}, "ground_state": {"method": "r²SCAN+U", "program": "dft", "energy_above_hull_meV_per_atom": 0, "magnetic_order": "antiferromagnetic"}, "notes_on_the_results": {"notes": ["By Löwdin's projections in the DFT code, Ir's d orbitals hold 6.56 electrons, and dxy + dx²−y² − (dxz + dyz)/2 − dz² is −0.01, with z along the axis of Vzz. These counts move charge from anions to cations, so they compare only between sites with like neighbours, and to about 0.03 electron. A positive imbalance makes Vzz more positive, but uneven p orbitals, which aren't counted, often outweigh it.", "The gradient at Ir is less sure than the known error says.", "The remaining notes are on the crystal's structure and ground state.", "The crystal has moments on Ir, which has no U, and in our tests on such compounds the gap in r²SCAN+U was typically a third of HSE06's."]}, "run_times": {"this_property": ["r²SCAN+U single point with electric field gradients (30 atoms, 144 k-points, spin-polarised): 55 s on 4 vCPUs (Intel Xeon).", "r²SCAN+U single point (30 atoms, 144 k-points, spin-polarised): 31 s on 16 vCPUs (AMD EPYC).", "Together these used 12 vCPU-minutes."]}}